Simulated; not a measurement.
{"formula": "Cs2K2OsO4", "space_group": "C2/m", "property": "band gap", "method": {"name": "HSE06, without phonons or spin–orbit coupling", "program": "dft", "known_error": "In our one test on a magnet of a 4d or 5d metal HSE06's gap was about 2 eV wider than the measured one, and in 44 magnetic insulators of 3d metals it missed by 0.7 eV on average."}, "notes": ["Whether the gap is direct is judged in the zone of the magnetic cell, which is twice as large as the crystal's primitive cell and folds its bands.", "Spin–orbit coupling, which is left out, may change this gap.", "An atomic sphere holds only a third to three quarters of a 4d or 5d ion's spin.", "The remaining notes are on the crystal's structure and ground state.", "The magnetic orders were compared without spin–orbit coupling, which is strong on Os, and can change which is lowest.", "r²SCAN can choose the wrong magnetic order, or give one to a crystal that really has none."], "structure": {"cell": {"a": 9.341, "b": 6.444, "c": 6.76, "beta": 102.6}, "sites": [["Cs", "4i", 0.195, 0, 0.587], ["K", "4i", 0.3689, 0, 0.1086], ["Os", "2a", 0, 0, 0], ["O", "8j", 0.0909, 0.208, 0.1833]], "relaxed_in": "r²SCAN", "starting_structure": "a calculated one, made by putting other elements into a structure from the Materials Project or the Crystallography Open Database and relaxing it with the learned potential PET-OMat"}, "values": {"band_gap_eV": 2.01, "gap_type": "direct", "least_direct_gap_eV": 2.01, "band_gap_with_spin_orbit_eV": null, "sizes_of_the_largest_moments_within_atomic_spheres_μB": {"Os": 0.85, "O": 0.13}}, "ground_state": {"method": "r²SCAN", "program": "dft", "energy_above_hull_meV_per_atom": 26, "band_gap_eV": 0.82, "band_gap_with_spin_orbit_eV": 0.76, "magnetic_order": "antiferromagnetic"}, "notes_on_the_results": {"notes": ["HSE06 with spin–orbit coupling isn't set up here for magnets. The change that the coupling makes in r²SCAN would leave a gap of 1.95 eV, but what it does to this partly filled shell there needn't hold in HSE06."]}, "run_times": {"this_property": ["HSE06 single point with band energies (18 atoms, 30 k-points, bands at 5 k-points, spin-polarised): 64 s on 16 vCPUs (Intel Xeon)."]}}